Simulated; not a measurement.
{"formula": "BaZnF4", "space_group": "Cmc2_1", "property": "piezoelectric response", "method": {"name": "r²SCAN, from the Berry phases and stresses of strained cells, the Born charges and the vibrations at Γ, at 0 K", "program": "dft", "known_error": "In our tests of r²SCAN on three crystals like wurtzite, d₃₃ was 2 to 20% from the measured one, and a soft crystal's coefficients, or those whose electrons' and atoms' parts largely cancel, can be much further off."}, "notes": ["The coefficients are the independent ones of one domain, in Voigt's notation, with x along a and y in the plane of a and b. e is for a held strain, and d for a free crystal.", "The remaining notes are on the crystal's structure and ground state.", "The gap of a halide in r²SCAN is typically 25 to 35% too narrow, by our tests."], "structure": {"cell": {"a": 4.212, "b": 14.497, "c": 5.823}, "sites": [["Ba", "4a", 0, 0.1463, 0], ["Zn", "4a", 0, 0.4122, 0.0375], ["F", "4a", 0, 0.0777, 0.5483], ["F", "4a", 0, 0.3012, 0.2394], ["F", "4a", 0, 0.3312, 0.767], ["F", "4a", 0, 0.4718, 0.3615]], "relaxed_in": "r²SCAN", "starting_structure": "a measured one from the Crystallography Open Database"}, "values": {"largest_longitudinal_e_C_per_m2": 0.68, "largest_longitudinal_d_pC_per_N": 12.5, "largest_shear_d_pC_per_N": 23.7, "size_of_hydrostatic_d_pC_per_N": 7.6, "largest_longitudinal_g_mV_m_per_N": 132, "largest_thickness_coupling_k2_percent": 5.9, "largest_shear_thickness_coupling_k2_percent": null, "largest_clamped_film_e31f_C_per_m2": 0.74, "largest_harvesting_figure_GPa": 4.4, "e_C_per_m2": {"e15": 0.06, "e24": 0.47, "e31": 0.0, "e32": -0.27, "e33": -0.68}, "d_pC_per_N": {"d15": 1.4, "d24": 23.7, "d31": 6.6, "d32": -1.6, "d33": -12.5}, "elastic_constants_GPa": {"C11": 139, "C12": 44.9, "C13": 67.5, "C22": 76.8, "C23": 35.1, "C33": 84.9, "C44": 19.9, "C55": 44.0, "C66": 29.6}}, "ground_state": {"method": "r²SCAN", "program": "dft", "energy_above_hull_meV_per_atom": 2, "magnetic_order": "none"}, "notes_on_the_results": {"notes": ["The longitudinal e is largest in size along c, at −0.68 C/m². Of that, −0.03 comes from the electrons with the atoms held, and −0.65 from the atoms' shifts.", "A plate's most nearly longitudinal thickness vibration has a coupling k² of up to 5.9%, with the plate's normal along c. Along it, the static permittivity with the cell held is 9.7, and the stiffness against stretching is 85 GPa. A shear thickness vibration's k² is too unsure to count as a result, since a small error in the forces would change it by more than a quarter.", "In a film that its substrate holds in the plane, the transverse coefficient e₃₁,f, which is the charge on its faces for a stretch in the plane, is up to 0.74 C/m² in size, with the film's normal along (x, y, z) = (0.00, 0.84, 0.54). With that normal, e₃₁,f is −0.74 C/m² for a stretch along (x, y, z) = (0.00, −0.54, 0.84), against −0.13 for one across that. Of the −0.74, −0.03 comes from the electrons with the atoms held, and −0.71 from the atoms' shifts, to which the vibration at 53 cm⁻¹ (60% Ba and 30% F, by kinetic energy) gives −0.65. The harvesting figure e₃₁,f²/ε is up to 4.4 GPa, with the normal along (x, y, z) = (0.00, 0.81, 0.58), where the film's relative permittivity is 14.1.", "In size, the largest longitudinal d is 12.5 pC/N, along c. The largest voltage coefficient g of a plate with electrodes on its faces, which is d over the free crystal's permittivity, both along its normal, is 132 mV m/N, along c. The largest shear coefficient of any cut is 23.7 pC/N in size, with the field along b, and the shear in a plane that contains the field. The hydrostatic coefficient, which is the polarisation that an equal pressure on all sides gives, is 7.6 pC/N in size. For a field along the polar axis, in whichever sense gives the larger result, the least of the three principal strain coefficients is −6.6 pC/N.", "Those oversensitive figures came out as follows: the shear k² 7.2%."]}, "run_times": {"this_property": ["r²SCAN DFPT Γ-point phonons, permittivity and Born charges with their ground state (12 atoms, 48 k-points, 48-point k-mesh for the density and further k-points of its own for the field's response): 24 s on 16 vCPUs (AMD EPYC).", "r²SCAN single point with Berry-phase polarisation, 7 runs (12 atoms, 180 k-points): 33 to 46 s each on 4 vCPUs (AMD EPYC), summing to 5.0 min.", "Together these used 26 vCPU-minutes."]}}